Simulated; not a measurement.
{"formula": "KScSnBr6", "space_group": "P-31c", "property": "orbital make-up of the electronic states", "method": {"name": "r²SCAN+rVV10, with Löwdin's projections of the states", "program": "our DFT code", "known_error": "In our tests on 61 crystals, our DFT code and VASP agreed within 0.05 eV on a centre and 1 point on a share nine times in ten, but another choice of orbitals often changes a share by 10 to 60% of itself, and typically moves a centre by 0.1 eV, or by 0.3 for an early metal's d and 0.7 for a metal's p."}, "notes": ["Our DFT code projects the states on free atoms' orbitals, made orthogonal by Löwdin's method, and our own script averages over energy, so counts and shares are approximate.", "A shell's centre is the mean energy of the middle 80% of its filled states, over all its element's atoms, and its marks are the means around their 10% and 90% points. Its count includes its share of the bonds, so a formally empty shell has one too.", "Energies are from the valence-band top, and states are counted down to −17 eV. A shell may have gaps between its marks, so its centre is a mean and needn't be a level. Weight in a distant band can pull a mark far out, and the centre too.", "The shares of the highest filled and the lowest empty state are means over any states that are degenerate with them. Those within 0.3 eV can differ, since a flatter band nearby can outweigh that state.", "The rest of the states lies in shells that aren't named, such as most elements' outer s, or in no orbital, as between the atoms. Most metals' empty p shells aren't projected on, so their neighbours' counts and shares take in part of that weight.", "The d shell of Sc is wide enough to take in part of the neighbours' states, so its weight in the filled states can be too high.", "These states are calculated without spin–orbit coupling, which would split Br 4p and Sn 5p.", "The remaining notes are on the crystal's structure and ground state.", "The gap of a halide in r²SCAN+rVV10 is typically 25 to 35% too narrow, by our tests."], "values": {"filled_shells": {"K 3p": {"electrons_per_atom": 6.0, "centre_eV": -12.68, "lower_mark_eV": -12.7, "upper_mark_eV": -12.7}, "Sc 3d": {"electrons_per_atom": 1.5, "centre_eV": null, "lower_mark_eV": null, "upper_mark_eV": -1.4}, "Sn 5s": {"electrons_per_atom": 2.0, "centre_eV": -4.67, "lower_mark_eV": -6.9, "upper_mark_eV": 0.0}, "Sn 5p": {"electrons_per_atom": 1.4, "centre_eV": null, "lower_mark_eV": null, "upper_mark_eV": -1.9}, "Br 4p": {"electrons_per_atom": 5.5, "centre_eV": -2.18, "lower_mark_eV": -3.4, "upper_mark_eV": -1.1}}, "shares_within_0.3_eV_of_the_valence_band_top_percent": {"Br 4p": 66, "Sn 5s": 27, "Sc 3d": 4, "the rest": 2}, "shares_within_0.3_eV_of_the_conduction_band_bottom_percent": {"Sc 3d": 86, "Br 4p": 8, "Sn 5p": 3, "the rest": 3}, "shares_of_the_highest_filled_state_percent": {"Br 4p": 68, "Sn 5s": 27, "Sc 3d": 4, "the rest": 1}, "shares_of_the_lowest_empty_state_percent": {"Sc 3d": 87, "Br 4p": 5, "Sn 5p": 5, "the rest": 3}}, "structure": {"cell": {"a": 7.326, "c": 13.312}, "sites": [["K", "2b", 0, 0, 0], ["Sc", "2c", "1/3", "2/3", 0.25], ["Sn", "2d", "2/3", "1/3", 0.25], ["Br", "12i", 0.0313, 0.3818, 0.1331]], "relaxed_in": "r²SCAN+rVV10", "starting_structure": "a calculated one from the Alexandria database"}, "ground_state": {"method": "r²SCAN+rVV10", "program": "our DFT code", "energy_above_hull_meV_per_atom": 29, "magnetic_order": "none"}, "notes_on_the_results": {"notes": ["Part of Sc 3d lies far down, among the s bands, which pull its lower mark down to −9.4 eV, and can pull its centre too, which comes out at −2.73 eV, so neither is given as a value.", "Part of Sn 5p lies far down, among the s bands, which pull its lower mark down to −14.4 eV, and can pull its centre too, which comes out at −4.24 eV, so neither is given as a value.", "The highest energy at which K 3p holds most of the states is −12.66 eV, and the next band begins 6.35 eV above that."]}, "run_times": {"this_property": ["Our DFT code, r²SCAN+rVV10 single point with density of states (18 atoms, 48 k-points, 405-point k-mesh for the density of states): 21 s on 16 vCPUs (AMD EPYC)."]}}